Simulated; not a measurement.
{"material": "amorphous Sb₅S₇₃Te₂₂", "family": "infrared chalcogenide glasses", "design": {"base": "S", "second": "Sb", "second_percent": 5, "third": "Te", "third_percent": 22, "fourth": null, "fourth_percent": 0}, "nominal_atomic_percent": {"S": 73.0, "Sb": 5.0, "Te": 22.0}, "method": "One cell of this glass. A learned potential (a NEP) made a melt of about 100 atoms at 1400 K. The DFT code then cooled it on r²SCAN+rVV10's own forces, from 1200 to 300 K at 14 K/ps under 0.3 GPa, at Γ, with large-core PAW datasets, a cutoff of 300 eV, a smearing of 0.15 eV, steps of 7 fs and a loose convergence of the electrons. It then relaxed the atoms and the volume at 0 K, with its usual datasets. One cell's values scatter about the glass's. The load was chosen to bring six trial glasses near their measured densities when a learned potential cooled them. So fast a quench leaves more disorder than a real glass has, and the composition may really crystallise or unmix. The DFT code calculated the cells in r²SCAN+rVV10 at Γ, without spin. A cell counts as relaxed if no force is over 0.15 eV/Å. A learned potential proposes how the ions follow a strain or a field, and directions in which it slides are pinned. That can leave one cell's modulus a fifth too high. The moduli are Voigt's averages, an upper bound. Neighbours are counted within 0.4 Å of the sum of their covalent radii but not across four-membered rings, and their means are over the atoms. The mean bond length averages each kind of bond's median. The formation energy is from the elements' crystals, in the same build and at the same cutoff but on their own k-meshes, with no correction. The electrons' responses are plain r²SCAN's. ε∞ and the Born charges are by perturbation theory, on a shifted 2×2×2 mesh. The spectrum is the DFT code's, of independent electrons on a 2×2×2 mesh, with the empty bands raised by HSE06's shift. Tauc's line is fitted where α is 100,000 to 400,000 per cm. The index is at 1550 nm, from that spectrum alone. The index leaves out the defects' absorption, below the Tauc gap or under 0.25 eV in r²SCAN. From that cut up to the foot of the range of Tauc's fit, or to 0.2 eV above the cut if that is higher, ε₂ is capped by a curve of Tauc's form, (1 − cut/E)², which is scaled to meet the spectrum there, so that ε₂ falls to zero with no step. That shape is a choice. The cut, and the share of ε₂ that the cap keeps, are the whole glass's. A nearly gapless cell's index can be a fifth from the others'.", "check_against_measurements": "None of these values has been checked against measurements.", "atoms_in_the_cell": {"S": 72, "Sb": 4, "Te": 22}, "density_g_per_cm3": 3.212, "youngs_modulus_gpa": null, "mean_coordination": 2.041, "mean_bond_length_angstrom": 2.284, "formation_energy_ev_per_atom": 0.073, "static_dielectric_constant": 8.359, "refractive_index": 2.521, "tauc_gap_ev": 1.611, "bulk_modulus_gpa": null, "shear_modulus_gpa": null, "electronic_dielectric_constant": 6.485, "hse06_gap_between_levels_at_gamma_ev": 1.229, "failures": [], "structure_relaxed_by_dft": {"cubic_cell_side_angstrom": 14.255, "positions_angstrom": {"S": [[3.101, 2.496, 8.139], [9.924, 0.183, 5.817], [12.766, 4.442, 3.936], [0.518, 3.102, 0.964], [8.824, 7.498, 5.893], [12.06, 3.044, 5.277], [0.05, 3.864, 8.52], [3.514, 12.736, 5.298], [12.902, 12.464, 3.639], [9.673, 9.262, 1.87], [10.942, 8.29, 9.771], [4.83, 8.954, 4.238], [3.878, 4.221, 12.775], [1.991, 8.303, 6.167], [5.979, 4.933, 8.359], [7.916, 8.532, 1.134], [6.079, 3.865, 9.996], [9.238, 0.539, 7.782], [5.878, 10.203, 12.589], [0.096, 11.994, 11.432], [5.642, 1.012, 5.046], [3.272, 1.476, 9.953], [6.139, 13.435, 7.842], [7.979, 2.053, 7.647], [11.764, 11.965, 8.766], [8.76, 2.828, 0.947], [6.416, 10.1, 3.61], [13.172, 2.949, 9.95], [8.116, 13.273, 1.709], [4.956, 0.975, 0.974], [0.38, 9.05, 5.068], [10.856, 8.009, 5.998], [0.563, 8.47, 9.174], [8.999, 6.827, 12.784], [8.99, 4.214, 3.932], [5.954, 1.039, 7.483], [2.644, 13.828, 9.544], [2.338, 3.761, 1.614], [5.134, 10.376, 9.616], [2.226, 7.827, 2.096], [6.002, 6.72, 13.484], [8.004, 8.305, 7.574], [0.23, 13.182, 6.681], [5.473, 13.329, 4.813], [4.262, 5.769, 14.052], [11.838, 6.365, 6.585], [0.45, 6.918, 1.55], [13.195, 1.388, 4.948], [1.153, 2.383, 7.574], [2.046, 8.57, 10.6], [3.018, 5.065, 11.118], [8.974, 12.753, 5.168], [7.22, 10.141, 7.004], [0.261, 9.235, 13.657], [11.547, 5.296, 0.642], [3.366, 11.114, 0.861], [7.64, 0.648, 12.703], [7.038, 14.06, 10.935], [4.769, 6.462, 8.443], [8.604, 2.404, 2.921], [13.593, 8.577, 1.157], [10.349, 11.246, 5.441], [1.199, 7.18, 7.693], [7.854, 10.78, 12.53], [9.965, 4.69, 8.805], [11.355, 11.139, 3.643], [5.45, 7.118, 4.99], [13.559, 10.022, 6.541], [11.944, 0.17, 11.493], [6.436, 9.915, 1.556], [8.151, 5.688, 2.811], [0.636, 11.331, 7.425]], "Sb": [[6.308, 13.43, 14.198], [11.825, 12.047, 11.238], [2.712, 8.955, 14.169], [12.756, 14.105, 8.208]], "Te": [[0.608, 5.257, 4.833], [11.321, 6.572, 12.84], [11.089, 2.954, 0.194], [12.081, 0.408, 2.897], [2.915, 10.845, 10.411], [1.313, 11.703, 2.027], [2.333, 3.328, 4.024], [3.167, 0.666, 13.615], [5.598, 8.084, 11.41], [7.905, 4.644, 12.115], [10.028, 3.472, 10.886], [11.815, 6.318, 9.137], [4.843, 9.933, 7.209], [5.747, 5.645, 3.114], [0.811, 5.729, 11.94], [10.187, 13.217, 0.538], [2.225, 13.815, 3.508], [0.26, 14.224, 10.564], [0.793, 0.551, 0.797], [14.197, 3.206, 12.285], [10.792, 10.471, 0.103], [8.397, 12.084, 10.538]]}}, "notes_on_the_results": {"why_null": "Values of youngs_modulus_gpa, bulk_modulus_gpa and shear_modulus_gpa that aren't known to be sound are left out."}, "run_times": ["melt and quench on a learned NEP in LAMMPS, and an anneal on PET-MAD-S 1.6, of which only 4 hot melts are used here, 6 runs (98 to 102 atoms): 759 to 841 s each on 4 vCPUs (Intel Xeon).", "r²SCAN+rVV10 dynamics in the DFT code, for one of a quench's four stages, 16 runs (98 to 102 atoms): 254 to 476 s each on one H100.", "r²SCAN+rVV10 relaxation, 4 runs (98 to 102 atoms): 73 to 315 s each on 8 vCPUs (AMD EPYC).", "r²SCAN optical spectrum and HSE06 levels in the DFT code, 4 runs (98 to 102 atoms): 68 to 235 s each on 16 vCPUs (AMD EPYC, Intel Xeon).", "r²SCAN+rVV10 elastic constants in the DFT code, with the ions' moves proposed by the learned potential PET-MAD-S 1.6, 4 runs (98 to 102 atoms): 187 to 279 s each on 16 vCPUs (AMD EPYC, Intel Xeon).", "r²SCAN response to a field in the DFT code, 4 runs (98 to 102 atoms): 14 to 18 s each on one H100.", "r²SCAN+rVV10 force constants in the DFT code, along moves proposed by the learned potential PET-MAD-S 1.6, 4 runs (98 to 102 atoms): 103 to 168 s each on 16 vCPUs (AMD EPYC, Intel Xeon)."]}